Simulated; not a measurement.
{"formula": "Y2ZnGe", "space_group": "P2_1/m", "property": "magnetic ground state among collinear orders", "method": {"name": "r²SCAN", "program": "dft", "known_error": "On metals with no moment on V to Ni or in an f shell in our tests, it told rightly whether a magnet has a net moment or is an antiferromagnet in 4 of 7, gave moments to 7 of 18 that have no magnetic order, and made weak magnets' moments several times too large. Its competing phases and elements may have used any of our builds. Put on one zero, their energies agreed within 0.13 meV per atom in nine of ten, but about one magnetic run in fifty ended in another state."}, "notes": ["The moments are spins alone, and a site's is that within a sphere whose radius is about 0.4 of its atom's shortest bond.", "A label such as Y1 counts that element's sites, in the structure's order.", "The polarisation is averaged over about 0.1 eV."], "caution": "Some of these results are doubtful; see the notes after them.", "values": {"magnetic_order": "ferromagnetic", "kind_of_order_is_decided_in_this_method": false, "net_moment_μB_per_formula_unit": 0.63, "magnetisation_T": 0.079, "site_moments_μB": {"Y1": 0.12, "Y2": 0.11}, "spin_polarisation_at_fermi_level_percent": 25, "list_of_orders": [{"order": "parallel spins", "energy_meV_per_magnetic_atom": 0}, {"order": "no moments", "energy_meV_per_magnetic_atom": 17.6}]}, "structure": {"cell": {"a": 5.803, "b": 4.074, "c": 8.34, "beta": 108.99}, "sites": [["Y", "2e", 0.2106, 0.25, 0.4287], ["Y", "2e", 0.7117, 0.25, 0.9302], ["Zn", "2e", 0.639, 0.25, 0.286], ["Ge", "2e", 0.1389, 0.25, 0.7882]], "relaxed_in": "r²SCAN", "starting_structure": "a calculated one from the Alexandria database"}, "ground_state": {"method": "r²SCAN", "program": "dft", "energy_above_hull_meV_per_atom": 49}, "notes_on_the_results": {"notes": ["A rougher run with slight opposed spins ended close enough in energy to parallel spins that those may not be the lowest, so the kind of order isn't decided.", "By their coarse meshes of k-points, the list's energies can be several meV off.", "DFT often gives a metal weak moments that the real one lacks, so this one's may not be real.", "This is the lowest state found from seven collinear starts. The list's distances and energies, per Y, are from rougher runs with fewer k-points, on the structure relaxed from parallel spins. With the two compared states relaxed and with the full k-points, the best other state lies 13.5 meV per Y higher. One rougher run, whose opposed spins are slight within the atomic spheres, ended 5.7 meV per Y above parallel spins, and isn't counted among the other states. So parallel spins may lead by less or not at all."]}}